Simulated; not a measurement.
{"formula": "Sb2Se", "space_group": "P2_1/m", "property": "optical response and colour of a metal", "method": {"name": "r²SCAN+rVV10", "program": "dft", "known_error": "In our tests on 21 metals, its reflectance near 633 nm missed the measured one by 4 percentage points in the median, but by 19 to 28 in copper, TiN and AuAl₂, and in an earlier test by 38 in VN."}, "notes": ["The spectrum is that of independent particles, without local fields or spin–orbit coupling. The free electrons' damping isn't calculated, but taken as 0.1 eV. The transitions between bands are smeared by 0.1 eV, and their lifetimes, which would smooth peaks and dips, are left out.", "A reflectance is a flat surface's at normal incidence, and the colour is that of its mirror reflection in daylight. They and ε are means over polarisations. The film is free-standing and has that mean ε, and the sunlight is AM1.5G. The sphere is far smaller than the wavelength, and a value for a range is a mean over photon energy.", "Local fields would change ε most for light polarised perpendicular to its chains."], "caution": "Some of these results are doubtful; see the notes after them.", "values": {"unscreened_plasma_energy_of_free_electrons_eV": null, "polarisation_of_plasmon_and_onset": "none, as they are those of the mean ε", "lowest_plasmon_eV": null, "interband_onset_eV": null, "reflectance_percent": {"450 nm": 57, "550 nm": 54, "633 nm": 51, "650 nm": 51}, "permittivity_at_633_nm": {"ε1": 16, "ε2": 23}, "interband_ε2": {"0.5 eV": 11, "0.75 eV": 17, "1 eV": 18, "1.25 eV": 19, "1.5 eV": 22, "2 eV": 23, "3 eV": 18, "5 eV": 8.2}, "colour_CIELAB": {"L*": 78, "a*": -2, "b*": -2, "C*": 3}, "sunlight_absorbed_by_an_opaque_piece_percent": 48, "daylight_through_a_10_nm_film_percent": 16, "width_of_hyperbolic_range_eV": 0.0, "absorption_of_a_small_sphere_in_water_um2_per_um3": {"400 to 700 nm": 9.8, "700 to 1350 nm": 2.8}, "mean_interband_ε2_from_800_to_2500_nm": 18}, "structure": {"cell": {"a": 4.7, "b": 4.025, "c": 9.297, "beta": 93.02}, "sites": [["Sb", "2e", 0.0107, 0.25, 0.2215], ["Sb", "2e", 0.2937, 0.25, 0.5139], ["Se", "2e", 0.6909, 0.25, 0.8805]], "relaxed_in": "r²SCAN+rVV10", "starting_structure": "a calculated one from the Alexandria database"}, "ground_state": {"method": "r²SCAN+rVV10", "program": "dft", "energy_above_hull_meV_per_atom": 75, "magnetic_order": "none"}, "notes_on_the_results": {"notes": ["In this method it is a semimetal, whose few free carriers depend on how the Fermi level is smeared. Their plasma energy comes out about 0.7 eV (0.8 at 23° from a, 0.7 along b and 0.6 at 26° from c), which is too rough to count as a value, and the plasmon gets none either.", "Up to 8 eV, the mean ε₂ of the transitions between bands has a local peak of 30 at 2.4 eV. It is already over 1 at 0.3 eV, the lowest energy that is looked at, so no onset is given.", "At 633 nm, depending on the polarisation, the reflectance runs from 48 to 55%, a contrast of 7 points.", "The absorption of a small sphere of it in water has no strong, clear peak between 0.5 and 5 eV, but rises to 72 μm² per μm³ by 5 eV. The sphere's plasmon needs ε₁ near −3.5 and a small ε₂.", "From 2.52 eV to 3.91 eV, ε₁ is negative for one polarisation and positive for another, and that is the widest of several such stretches. But to count as hyperbolic it has to be larger in size than ε₂ in both, and no such range is 0.05 eV wide. Within that stretch it comes nearest at 3.12 eV, where ε is −6.5 + 17i at 38° from c and 2.6 + 18i along b.", "The remaining notes are on the crystal's structure and ground state.", "Another structure of this formula, one built by analogy with a form of Sb₂Te, in space group P-3m1, whose strongest bonds, judged by their lengths, form layers, lies 53 meV per atom below the crystal.", "The ground state's bands, in r²SCAN+rVV10, touch or overlap only slightly, and that functional can close a real gap."]}, "run_times": {"this_property": ["r²SCAN+rVV10 single point with independent-particle optics (6 atoms, 180 k-points, 90-point k-mesh for the optics, 94 bands, k·p interpolation between the k-points): 50 s on 4 vCPUs (AMD EPYC)."]}}